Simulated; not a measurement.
{"property": "binding of a point defect to a dislocation", "host": "AlSb", "host_structure": "zinc-blende", "dislocation": "90° Shockley partial", "burgers_vector": "1/6⟨112⟩, 2.52 Å long", "line": "⟨110⟩", "glide_plane": "{111}", "core": "Al core", "form": "glide set, with the double-period reconstruction", "defect": "Mn in place of Al", "series": ["Substitutes for Al, and its vacancy, at the 90° Shockley partial (Al core; double period) in AlSb, by defect", "Mn in place of Al at the dislocations of AlSb, by dislocation"], "definition": "The defect's energy in the perfect crystal less that at its best place found at the core, each over the same cell without it, so that a positive value means attraction. The defect is defined by the atoms added and removed, and may take any shape. The main value has the Fermi level at the middle of each method's own gap, and on each side the charge that HSE06 makes stable there, among those found. The cores' own bands keep their filling.", "cell": "A periodic cell of 576 atoms, 17.5 Å long along the line, has two straight dislocations of opposite sign, joined by a ribbon of intrinsic stacking fault. Each lies 21 Å from the nearest other, and the cell was strained to cancel its mean stress, except along the line. The two cores are chemically unlike, and can carry opposite charges, which shifts each one's electrostatic potential. One dislocation takes the defect.", "method": "Plane-wave PAW DFT in our DFT code, at 0 K, with no vibrations or spin–orbit coupling. Every run has a cutoff of 330 eV (the middle of its fade, and below the program's default for many elements), with our DFT code's larger frozen core for Sb, and Gaussian smearing of 0.01 eV. r²SCAN relaxed the structures, at its own lattice. The values in HSE06 and a dielectric-dependent r²SCAN hybrid (9.7% exact exchange, which is 1/ε∞ in r²SCAN) are single points on those. Each supercell's energy follows our DFT code's search for lower electronic states, magnetic ones included. The reference is a perfect supercell of 576 atoms with the same length along the line. Forces are under 0.02 eV/Å, at the k-point (¼, ¼, ¼). Charged cells have Kumagai and Oba's correction, with r²SCAN's static permittivity (a mean of 11.6), and the two cells are aligned by the potential at the atoms farthest from the cores. A charge counts only where our own test finds its carriers bound to the defect, and not spread through the cell or along a core. A carrier that only a hybrid's own relaxation would trap is missed.", "search": "At the core the learned potential PET-OMat made 64 relaxations, from unlike sites and from random leaps. At each charge of the main search another learned potential relaxed 44 starts. DFT relaxed 32 structures: the lowest of those and some sites picked for their strain or bonding, and at other charges its own lowest and some with a bond opened, and some for their likeness to the crystal's best. The perfect crystal was searched likewise, with 6 in DFT.", "known_errors": "This kind of calculation missed its small check against measurements. In Si, r²SCAN binds neutral O 44% and neutral B 90% more strongly than measured, and neutral Au 53% more weakly, though measurements average over sites. A weaker check of sites, mostly against images of nitride alloys, passed with 9 of 10: in eight cases in GaN, AlN and diamond (four from one experiment) r²SCAN puts the solute on the observed side of the core, as its size alone would, and in GaN it picks the dislocation that gathers more Al, but not the one that gathers more Mg. Binding energies in other hosts, and the charge levels, are unchecked. In 15 repeats, a cell with 1.8 times the atoms changed r²SCAN's binding by 0.025 eV (3%) on average, and by up to 0.08 eV (20%) for a charged dopant in GaAs. In 5, a longer line changed it by 0.016 eV (1%) on average. In 29 random cases, two searches from different seeds, one twice as wide and neither with exchanges of atoms, gave main values within 0.05 eV in 25. For a vacancy and an interstitial in SiC they differed by 0.6 and 0.7 eV (19 and 66%). In 6 cases the energy at some charge differed by over 0.1 eV, so the other charges and the levels are less sure. On 67 bindings in 14 semiconductors, r²SCAN in VASP differed by 0.024 eV (2%) on average, and at most by 0.18 eV (43%), for Cu in InP. That leaves out five in which VASP ended in another spin state, and those in which it gave no value. In 58 tests of r²SCAN, PBEsol and RPBE on small cells, these settings gave forces within 0.5% of those at 600 eV with the default cores.", "doubts": ["A charged defect's binding here includes the electrostatic potential of a charged line, which depends on the distance to the other core, and in a real crystal on its screening."], "charge": {"at_the_core": -1, "in_the_perfect_crystal": -1}, "binding_energy_eV": {"r²SCAN": 0.05, "HSE06": 0.08, "dielectric-dependent r²SCAN hybrid": 0.06}, "agreement": "All find attraction. They span 0.03 eV, or 47% of their mean size.", "by_charge": {"+3": {"r²SCAN at the core": "4 Sb + 2 Al at 2.72–3.23 Å, 5.0 μB, but not stable while the clean core is neutral, so the core itself may hold these carriers", "r²SCAN in the perfect crystal": "not calculated"}, "+2": {"r²SCAN at the core": "4 Sb + 2 Al at 2.72–3.26 Å, 4.0 μB, but not stable while the clean core is neutral, so the core itself may hold these carriers", "r²SCAN in the perfect crystal": "leaves holes in a band"}, "+1": {"r²SCAN at the core": "4 Sb + 1 Al at 2.71–3.23 Å, 5.0 μB", "r²SCAN in the perfect crystal": "4 Sb at 2.69–2.70 Å, 3.0 μB", "binding_eV": {"r²SCAN": 1.19, "HSE06": 1.54}}, "0": {"r²SCAN at the core": "3 Sb + 1 Al at 2.65–2.72 Å, 4.0 μB", "r²SCAN in the perfect crystal": "4 Sb at 2.69–2.71 Å, 4.0 μB", "binding_eV": {"r²SCAN": 0.53, "HSE06": 0.62}}, "−1": {"r²SCAN at the core": "4 Sb at 2.73–2.78 Å, 5.0 μB", "r²SCAN in the perfect crystal": "4 Sb at 2.70 Å, 5.0 μB", "binding_eV": {"r²SCAN": 0.05, "HSE06": 0.08}}, "−2": {"r²SCAN at the core": "changes the other dislocation's bonds, probably by passing carriers to it", "r²SCAN in the perfect crystal": "leaves electrons in a band"}}, "charge_levels": {"about": "Transitions between the charges that count, in eV above the perfect crystal's valence edge, so with no shallow, hydrogen-like ones. HSE06 has only the charges that r²SCAN makes stable, or nearly so, in or near its gap, at the core or in the crystal. The core's are given only within the window in which the clean core stays neutral, as judged by the clean array's bands and by opening a bond to trap two carriers.", "r²SCAN": {"crystal's_gap": 1.52, "in_the_perfect_crystal": {"0/−1": 0.13}, "window": [0.31, 0.85], "at_the_core": {"+1/−1": 0.63}, "binding_eV_with_the_Fermi_level_at_the_window's_ends": [0.69, 0.05]}, "HSE06": {"crystal's_gap": 1.79, "in_the_perfect_crystal": {"0/−1": 0.11}, "window": [0.37, 1.15], "at_the_core": {"+1/−1": 0.77}, "binding_eV_with_the_Fermi_level_at_the_window's_ends": [0.89, 0.08]}}, "by_place": {"about": "r²SCAN's binding at each unlike place that it relaxed, with the charge 0 there and in the perfect crystal. It leaves out 4 where the defect didn't hold that charge or the other dislocation changed, which may be lower.", "columns": ["x from the core's middle (Å)", "y", "the clean site's volume (% over the crystal's)", "nearest atoms", "binding (eV)"], "rows": [[-0.8, 0.3, -2.8, "3 Sb + 1 Al at 2.65–2.72 Å", 0.53], [-0.1, -3.3, 5.9, "4 Sb at 2.73–2.76 Å", 0.5], [0.1, -3.3, 4.8, "4 Sb at 2.73–2.78 Å", 0.44], [3.9, -3.4, 2.4, "4 Sb at 2.71–2.76 Å", 0.34], [2.4, 3.8, -5.2, "4 Sb at 2.66–2.71 Å", -0.02]]}, "structures_in_r²SCAN": {"about": "Of the main states. Atoms are given in Å from the guest, with z along the line, and at the core y normal to {111}. The crystal's nearest neighbours are 2.68 Å apart. A Löwdin charge depends on its basis, and suits only a comparison of the two places.", "clean_core": {"period_ang": 8.74, "in_8.74_ang_of_line": {"rings_of_3_4_5_or_7_atoms": {"5": 4, "7": 8}, "atoms_without_their_four_usual_neighbours": {"Al bonded to 1 Al and 3 Sb": 4}}, "shortest_and_longest_bonds_ang": {"Al–Sb": [2.62, 2.8], "Al–Al": [2.6, 2.6]}, "least_and_greatest_bond_angle_deg": [91, 136]}, "at_the_core": {"ang_from_the_core's_middle": 3.3, "side": "away from the extra half-plane (stretched)", "clean_site's_Voronoi_volume_percent_over_the_crystal's": 5.9, "clean_site's_neighbours": {"Sb": 4}, "electron's_potential_energy_at_the_clean_site_over_the_far_atoms'_eV": 0.01, "nearest_atoms": "4 Sb at 2.73–2.78 Å", "ang_off_its_site": 0.06, "host_atoms_that_moved_over_0.3_bonds": 0, "Lowdin_charge_e": 1.03, "moment_added_to_the_cell_muB": 5.0, "guest's_Hirshfeld_moment_muB": 4.51, "charge_correction_eV": 0.06, "atoms": ["Mn 0.00 0.00 0.00", "Sb -0.77 2.59 -0.39", "Sb -2.57 -0.94 0.11", "Sb 1.52 -0.87 -2.12", "Sb 1.55 -0.90 2.12", "Al 0.84 3.65 1.43", "Al 0.37 -0.01 4.32", "Al -2.48 -3.60 0.10", "Al 1.45 -3.55 -2.13", "Al -3.86 -0.05 -2.07", "Al 0.37 0.00 -4.37", "Al 1.46 -3.57 2.22", "Al -3.83 -0.03 2.30", "Al 4.10 -0.04 -2.09", "Al -0.67 3.69 -2.86", "Al 4.14 -0.08 2.27", "Al -3.19 3.49 0.12"]}, "in_the_perfect_crystal": {"nearest_atoms": "4 Sb at 2.70 Å", "ang_off_its_site": 0.01, "host_atoms_that_moved_over_0.3_bonds": 0, "Lowdin_charge_e": 1.02, "moment_added_to_the_cell_muB": 5.0, "guest's_Hirshfeld_moment_muB": 4.47, "charge_correction_eV": 0.06, "atoms": ["Mn 0.00 0.00 0.00", "Sb 1.28 -0.91 -2.20", "Sb 1.28 -0.90 2.20", "Sb 0.01 2.70 0.01", "Sb -2.55 -0.91 0.00", "Al 0.03 -0.02 -4.36", "Al -1.24 3.58 -2.16", "Al -3.79 -0.02 -2.16", "Al 0.03 -0.02 4.36", "Al -3.79 -0.02 2.17", "Al -1.24 3.58 2.17", "Al -2.54 -3.56 0.00", "Al 2.51 3.58 0.01", "Al 1.28 -3.55 -2.20", "Al 3.78 -0.02 -2.20", "Al 1.28 -3.55 2.21", "Al 3.78 -0.02 2.21"]}}, "run_times": ["r²SCAN relaxation of the host alone in the dipole's cell, with a search for lower electronic states, in our DFT code (576 atoms): 659 s on 32 vCPUs (AMD EPYC).", "a search of a defect's sites and shapes, with the learned potential PET-OMat, 2 runs (576 atoms): 154 to 220 s each on 16 vCPUs (AMD EPYC 9755).", "r²SCAN relaxation of the defect in the dipole's cell, with a search for lower electronic states, in our DFT code, 32 runs (576 atoms): 61 to 144 s each on one H100.", "relaxations with a learned potential, and not DFT, 11 runs (576 atoms): 5 to 16 s each on one shared H100.", "r²SCAN relaxation of the host after the guest has left, in the dipole's cell, with a search for lower electronic states, in our DFT code, 6 runs (576 atoms): 43 to 51 s each on one H100.", "HSE06 single point of the defect in the dipole's cell, with a search for lower electronic states, in our DFT code, 5 runs (576 atoms): 132 to 164 s each on one H100.", "HSE06 single point of the host alone in the dipole's cell, with a search for lower electronic states, in our DFT code (576 atoms): 63 s on one H100.", "r²SCAN relaxation of carriers that the clean core traps, in the dipole's cell, with a search for lower electronic states, in our DFT code, 2 runs (576 atoms): 35 to 84 s each on one H100.", "HSE06 single point of carriers that the clean core traps, in the dipole's cell, with a search for lower electronic states, in our DFT code (576 atoms): 69 s on one H100.", "dielectric-dependent r²SCAN hybrid single point of the defect in the dipole's cell, with a search for lower electronic states, in our DFT code, 2 runs (576 atoms): 151 to 210 s each on one H100.", "dielectric-dependent r²SCAN hybrid single point of the host alone in the dipole's cell, with a search for lower electronic states, in our DFT code (576 atoms): 90 s on one H100.", "r²SCAN relaxation of the host alone in the perfect supercell, with a search for lower electronic states, in our DFT code (576 atoms): 31 s on one H100.", "r²SCAN relaxation of the defect in the perfect supercell, with a search for lower electronic states, in our DFT code, 6 runs (576 atoms): 64 to 113 s each on one H100.", "HSE06 single point of the defect in the perfect supercell, with a search for lower electronic states, in our DFT code, 3 runs (576 atoms): 91 to 187 s each on one H100.", "HSE06 single point of the host alone in the perfect supercell, with a search for lower electronic states, in our DFT code (576 atoms): 67 s on one H100.", "dielectric-dependent r²SCAN hybrid single point of the defect in the perfect supercell, with a search for lower electronic states, in our DFT code (576 atoms): 164 s on one H100.", "dielectric-dependent r²SCAN hybrid single point of the host alone in the perfect supercell, with a search for lower electronic states, in our DFT code (576 atoms): 93 s on one H100."]}